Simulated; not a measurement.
{"material": "amorphous SiO₂/largely crystalline HfO₂ with an oxide layer of 50% Ba and 50% Ca", "family": "dipole layers between amorphous silica and largely crystalline hafnia", "design": {"dopant": "Ca", "codopant": "Ba", "share": 50}, "added_cations_1e14_per_cm2": {"Ba": 3.63, "Ca": 3.63}, "method": "Learned potentials made this structure. NEP89 quenched the two films, and PET-MAD relaxed them, and then, with every mass set to 25 u, melted the middle of the stack at 5000 K, held it at 3200 K for 4.5 ps, cooled it to 1400 K in 9 ps and then to 100 K, and relaxed it. r²SCAN at 500 eV (PAW, Γ point, dipole correction) then relaxed it for up to 12 steps, towards 0.12 eV/Å. Atoms tagged 0 stayed where the potentials put them, and those tagged 2 moved as one body. The undoped stacks' and crystalline oxides' values were calculated beforehand in the DFT code, with the same PAW files. A threshold shift is the vacuum step of a blank, which is the same stack with a layer of HfO₂, less this stack's.", "check_against_measurements": "This method missed its check: for six elements, differences between mean shifts were 0.32 V off, where 0.25 was allowed and predicting no change gives 0.44. That supports a large change's direction, and not its size. The other quantities are unchecked. No measured shift was compared for Ba. No measured shift was compared for Ca.", "limits": "There is no silicon channel, gate metal or fixed charge, and the layer was put at the interface by hand. The potentials have no explicit long-range electrostatics. PET-MAD's energies favour large dipoles more than r²SCAN's do, so it probably exaggerates differences between layers. The slab's free faces can set its gap. The melt's height is fixed by an assumed volume for each oxide, which the added thickness mostly repeats.", "note": "This is one small glass. Its step scatters from glass to glass by 0.6 to 1.2 V, depending on the layer, so only the mean of many is a prediction. A state's shares are as the DFT code divides it among the atoms, and another division would give other shares.", "zero_of_the_shifts": "The blank only adds HfO₂ to HfO₂, which should shift nothing, yet its vacuum step lies 0.26 ± 0.05 V from that of the stack with no layer, for an unknown cause. So the zero of these shifts is unsure by about that much, and those from the blank were mostly more negative than the measured ones.", "threshold_shift_of_all_cells_V": {"mean": -1.093, "standard_error": 0.077, "cells": 128, "mean_from_the_stack_with_no_layer": -0.828}, "r2SCAN": {"vacuum_step_hafnia_less_silica_eV": -0.969, "slab_gap_eV": 4.303, "highest_filled_state_shares": {"O": 0.93, "Si": 0.0, "Hf": 0.03, "Ba": 0.01, "Ca": 0.03}, "lowest_empty_state_shares": {"O": 0.65, "Si": 0.2, "Hf": 0.03, "Ba": 0.07, "Ca": 0.05}, "threshold_shift_V": -0.691, "largest_force_left_eV_per_angstrom": 0.187, "dopants": {"Ba": {"effective_coordination_number": 5.97, "oxygen_bond_angstrom": 2.712, "share_of_its_oxygens_on_Si": 0.65, "share_of_its_oxygens_on_Hf": 0.35}, "Ca": {"effective_coordination_number": 4.98, "oxygen_bond_angstrom": 2.338, "share_of_its_oxygens_on_Si": 0.53, "share_of_its_oxygens_on_Hf": 0.58}}, "Si_O_Si_bridges": 41, "oxygens_on_one_Si": 13, "O_O_bonds": 0}, "structure_from_the_learned_potentials": {"cell_angstrom": [10.5, 10.5, 29.0], "elements": "O O O O O O Si O O O O Si O Si O O O O O O Si Si O O O Si O O Si Si O O Si O O O Si Si O O O Si O Si O Si O O O O O Si Si Si O O Si Si O Si O Si O Si O O O Si O O O Si O Hf Hf O O Hf O Hf Hf O O Hf O O Hf O O O O O Hf Hf Hf O O O O O O Hf O Hf O O O Hf O Hf O Hf Hf Hf O O Hf O O O O O O Hf O O O O O O O O Hf O O O Hf Hf O O Hf Hf O O Ba O O Ba Ba Ca Ca Ba Ca O O Ca O O O O", "tags": "0111001010010010101010111001010000101100101101000110011100100100110111011222112211222222211111112221222212221112211111212111122211211221212221111111111111111111", "positions_angstrom": [[5.513, 0.102, 5.496], [9.503, 0.711, 9.748], [9.694, 3.668, 13.084], [6.267, 7.014, 10.246], [1.048, 9.253, 6.259], [4.401, 6.578, 8.384], [4.217, 4.148, 9.358], [0.268, 1.223, 5.454], [6.079, 0.855, 12.703], [9.171, 1.807, 7.441], [7.974, 6.078, 5.326], [6.852, 2.318, 12.749], [6.774, 4.021, 6.305], [9.333, 6.546, 8.068], [8.183, 9.979, 11.676], [2.059, 8.61, 8.573], [0.032, 6.176, 12.786], [5.366, 3.629, 8.386], [9.431, 6.634, 9.635], [2.837, 3.448, 8.946], [5.159, 7.676, 9.358], [8.251, 4.642, 6.105], [4.295, 4.735, 10.756], [8.959, 4.909, 14.916], [8.068, 2.062, 11.635], [6.03, 10.327, 8.51], [4.247, 4.987, 6.342], [6.21, 0.038, 10.122], [10.263, 1.562, 8.593], [2.354, 8.582, 10.173], [8.074, 7.434, 7.513], [4.642, 2.486, 6.087], [9.298, 1.867, 5.821], [9.106, 3.44, 5.383], [10.461, 0.78, 12.156], [2.879, 0.58, 5.995], [6.497, 10.109, 11.707], [1.441, 6.032, 11.841], [4.71, 0.629, 7.969], [7.489, 8.835, 5.4], [2.336, 0.699, 13.365], [4.408, 0.924, 6.379], [1.557, 7.393, 10.95], [1.608, 0.733, 11.943], [7.22, 0.104, 7.456], [4.56, 5.669, 16.562], [5.75, 8.758, 8.273], [9.016, 5.047, 7.494], [2.831, 7.26, 6.439], [2.013, 2.168, 11.182], [1.98, 9.988, 10.928], [1.318, 0.357, 6.375], [1.547, 7.996, 7.165], [1.61, 3.336, 10.102], [2.575, 5.871, 12.929], [1.321, 4.722, 10.868], [7.268, 7.373, 6.08], [4.265, 6.544, 6.762], [5.924, 8.806, 12.382], [5.257, 3.793, 6.774], [1.049, 0.831, 7.912], [9.046, 3.214, 14.546], [5.643, 7.14, 6.12], [7.098, 10.354, 5.844], [5.808, 3.484, 12.73], [3.956, 8.306, 10.297], [0.276, 7.023, 7.448], [9.081, 0.82, 11.306], [7.943, 5.976, 12.734], [0.292, 2.92, 9.289], [8.124, 0.929, 5.182], [9.253, 5.262, 13.225], [2.336, 4.822, 20.135], [0.577, 1.928, 23.387], [0.578, 7.182, 23.385], [5.83, 3.081, 23.808], [9.385, 10.052, 20.068], [5.992, 3.479, 18.427], [9.332, 8.332, 23.81], [9.329, 9.767, 22.281], [0.621, 0.975, 19.755], [0.531, 7.598, 18.01], [2.323, 8.33, 23.811], [7.577, 7.184, 23.39], [7.577, 0.678, 21.8], [4.077, 0.678, 21.798], [2.328, 4.516, 22.288], [5.828, 8.332, 23.818], [9.328, 5.89, 23.758], [5.876, 10.034, 20.116], [7.654, 2.348, 18.01], [4.101, 9.896, 18.239], [5.956, 8.899, 17.963], [2.247, 8.929, 18.263], [7.59, 0.907, 19.749], [9.349, 7.31, 19.87], [7.581, 3.404, 21.994], [4.078, 5.929, 21.803], [0.581, 5.921, 21.806], [7.757, 7.626, 17.913], [0.579, 3.395, 21.996], [4.077, 7.18, 23.39], [5.825, 0.64, 23.755], [2.327, 9.765, 22.28], [0.453, 2.296, 18.132], [0.578, 8.645, 21.987], [2.33, 5.888, 23.76], [5.829, 4.521, 22.284], [7.599, 10.152, 18.201], [4.152, 0.904, 19.667], [9.486, 9.653, 16.356], [5.827, 9.769, 22.286], [9.332, 4.519, 22.287], [7.611, 6.347, 19.658], [2.262, 2.816, 16.23], [5.766, 4.758, 20.025], [2.289, 3.385, 18.084], [5.705, 7.282, 19.498], [2.326, 3.077, 23.816], [2.414, 8.757, 16.293], [4.078, 3.403, 21.999], [2.38, 2.043, 19.704], [9.413, 4.79, 20.167], [4.037, 6.104, 19.77], [5.917, 2.052, 19.942], [9.327, 0.638, 23.754], [4.079, 8.652, 22.001], [0.577, 0.671, 21.802], [5.738, 4.525, 16.566], [9.305, 2.11, 20.024], [7.577, 5.93, 21.806], [5.3, 7.112, 16.771], [9.403, 8.924, 18.211], [9.328, 3.08, 23.813], [5.826, 5.89, 23.758], [4.258, 2.503, 18.153], [7.578, 1.934, 23.383], [0.603, 6.197, 19.612], [7.577, 8.652, 21.999], [2.326, 0.635, 23.752], [4.077, 1.93, 23.384], [9.385, 3.522, 18.585], [2.323, 10.071, 20.167], [2.497, 7.356, 19.564], [1.297, 6.584, 15.606], [7.785, 4.925, 18.207], [3.681, 5.656, 15.247], [4.228, 9.445, 14.525], [5.288, 6.138, 12.504], [0.794, 0.871, 16.132], [8.237, 7.535, 11.09], [3.294, 3.349, 13.854], [7.817, 0.613, 16.12], [3.644, 5.251, 17.893], [7.649, 2.398, 14.225], [7.427, 6.098, 16.314], [6.031, 9.727, 16.164], [0.723, 10.228, 18.171], [0.539, 4.84, 18.078], [9.693, 2.344, 15.675]]}, "structure_after_r2SCAN": {"cell_angstrom": [10.5, 10.5, 29.0], "elements": "O O O O O O Si O O O O Si O Si O O O O O O Si Si O O O Si O O Si Si O O Si O O O Si Si O O O Si O Si O Si O O O O O Si Si Si O O Si Si O Si O Si O Si O O O Si O O O Si O Hf Hf O O Hf O Hf Hf O O Hf O O Hf O O O O O Hf Hf Hf O O O O O O Hf O Hf O O O Hf O Hf O Hf Hf Hf O O Hf O O O O O O Hf O O O O O O O O Hf O O O Hf Hf O O Hf Hf O O Ba O O Ba Ba Ca Ca Ba Ca O O Ca O O O O", "tags": "0111001010010010101010111001010000101100101101000110011100100100110111011222112211222222211111112221222212221112211111212111122211211221212221111111111111111111", "positions_angstrom": [[5.513, 0.102, 5.496], [9.614, 0.563, 9.676], [9.825, 3.746, 12.637], [6.34, 7.036, 10.239], [1.048, 9.253, 6.259], [4.401, 6.578, 8.384], [4.248, 4.029, 9.429], [0.268, 1.223, 5.454], [6.284, 1.056, 12.583], [9.171, 1.807, 7.441], [7.974, 6.078, 5.326], [7.25, 2.416, 12.65], [6.774, 4.021, 6.305], [9.333, 6.546, 8.068], [8.263, 9.977, 11.641], [2.059, 8.61, 8.573], [0.235, 6.243, 12.658], [5.366, 3.629, 8.386], [9.43, 6.624, 9.639], [2.837, 3.448, 8.946], [5.206, 7.658, 9.345], [8.251, 4.642, 6.105], [4.435, 4.515, 10.856], [9.649, 4.669, 14.765], [8.291, 2.058, 11.416], [6.03, 10.327, 8.51], [4.247, 4.987, 6.342], [6.259, 0.095, 10.094], [10.263, 1.562, 8.593], [2.445, 8.639, 10.134], [8.074, 7.434, 7.513], [4.642, 2.486, 6.087], [9.298, 1.867, 5.821], [9.106, 3.44, 5.383], [10.577, 0.699, 12.107], [2.879, 0.58, 5.995], [6.586, 10.209, 11.666], [1.6, 6.07, 11.721], [4.71, 0.629, 7.969], [7.489, 8.835, 5.4], [2.527, 0.718, 13.23], [4.408, 0.924, 6.379], [1.649, 7.48, 10.932], [1.72, 0.75, 11.869], [7.22, 0.104, 7.456], [5.435, 5.539, 16.17], [5.75, 8.758, 8.273], [9.016, 5.047, 7.494], [2.831, 7.26, 6.439], [2.031, 2.23, 11.156], [2.092, 10.076, 10.797], [1.318, 0.357, 6.375], [1.547, 7.996, 7.165], [1.596, 3.362, 10.063], [2.771, 5.858, 12.762], [1.414, 4.811, 10.714], [7.268, 7.373, 6.08], [4.265, 6.544, 6.762], [5.982, 8.973, 12.417], [5.257, 3.793, 6.774], [1.049, 0.831, 7.912], [9.639, 3.058, 14.16], [5.643, 7.14, 6.12], [7.098, 10.354, 5.844], [6.366, 3.697, 12.724], [4.032, 8.326, 10.28], [0.276, 7.023, 7.448], [9.223, 0.75, 11.221], [8.225, 6.185, 13.128], [0.252, 2.92, 9.312], [8.124, 0.929, 5.182], [9.537, 5.28, 13.167], [3.496, 4.844, 19.689], [1.773, 1.922, 22.852], [1.773, 7.177, 22.85], [7.026, 3.075, 23.273], [10.536, 10.037, 19.596], [7.156, 3.429, 17.841], [10.527, 8.326, 23.274], [10.524, 9.762, 21.746], [1.732, 0.962, 19.213], [1.757, 7.54, 17.568], [3.518, 8.324, 23.276], [8.773, 7.178, 22.855], [8.772, 0.672, 21.265], [5.272, 0.672, 21.263], [3.523, 4.511, 21.753], [7.024, 8.326, 23.282], [10.524, 5.884, 23.223], [7.04, 10.019, 19.548], [8.81, 2.293, 17.465], [5.262, 9.887, 17.656], [7.114, 8.806, 17.664], [3.38, 8.928, 17.791], [8.776, 0.915, 19.202], [10.54, 7.256, 19.328], [8.776, 3.399, 21.458], [5.273, 5.924, 21.268], [1.776, 5.915, 21.27], [8.842, 7.544, 17.478], [1.775, 3.389, 21.461], [5.272, 7.175, 22.854], [7.02, 0.634, 23.22], [3.522, 9.76, 21.745], [1.533, 2.206, 17.52], [1.773, 8.639, 21.452], [3.526, 5.882, 23.224], [7.025, 4.515, 21.749], [8.817, 10.09, 17.697], [5.33, 0.89, 19.113], [10.646, 9.207, 15.819], [7.023, 9.763, 21.75], [10.527, 4.513, 21.752], [8.792, 6.245, 19.14], [3.478, 2.32, 15.703], [6.958, 4.703, 19.465], [3.424, 3.179, 17.44], [6.934, 7.265, 19.189], [3.521, 3.071, 23.281], [3.337, 9.029, 15.795], [5.274, 3.398, 21.464], [3.524, 2.01, 19.114], [10.592, 4.764, 19.608], [5.247, 6.04, 19.219], [7.084, 2.037, 19.401], [10.522, 0.632, 23.218], [5.274, 8.646, 21.465], [1.772, 0.665, 21.266], [6.721, 4.526, 16.035], [10.467, 2.113, 19.481], [8.772, 5.925, 21.27], [6.057, 6.972, 16.667], [10.549, 8.789, 17.813], [10.524, 3.074, 23.278], [7.021, 5.884, 23.223], [5.461, 2.315, 17.546], [8.774, 1.928, 22.848], [1.845, 6.091, 19.084], [8.772, 8.646, 21.464], [3.522, 0.63, 23.217], [5.272, 1.924, 22.849], [10.526, 3.512, 18.013], [3.505, 10.059, 19.606], [3.761, 7.32, 18.991], [2.008, 7.012, 15.052], [8.896, 4.864, 17.641], [4.419, 5.57, 14.953], [5.182, 10.378, 14.844], [5.426, 6.31, 12.562], [1.799, 0.617, 15.527], [8.326, 7.548, 11.147], [3.748, 3.305, 13.35], [8.999, 0.202, 15.525], [4.704, 4.92, 17.512], [8.202, 2.232, 14.038], [8.211, 6.259, 15.751], [7.274, 9.322, 15.742], [1.759, 10.144, 17.705], [1.741, 4.735, 17.54], [10.607, 2.085, 14.914]]}, "run_times": ["melt and quench of 2 cells with the learned potential PET-MAD, 64 runs (160 atoms): 1,966 to 6,242 s each on 4 vCPUs (AMD EPYC, Intel Xeon).", "r²SCAN relaxation, 128 runs (160 atoms): 118 to 1,112 s each on 16 vCPUs (AMD EPYC, Intel Xeon).", "HSE06 single point, 4 runs (160 atoms): 519 to 1,405 s each on 16 vCPUs (AMD EPYC, Intel Xeon)."]}